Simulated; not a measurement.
{"material": "monolayer InSe on WSi₂(110)", "family": "contacts to monolayer semiconductors", "design": {"channel": "InSe", "contact": "WSi2", "face": null}, "system": "monolayer InSe on WSi₂(110)", "channel": "InSe", "contact": "WSi₂", "contact_structure": "C11b", "contact_face": "(110)", "method": "One unstrained sheet on a slab of the contact, relaxed in r²SCAN+rVV10 by our DFT code, with 0.1 eV of Gaussian smearing, from a structure that the learned potential PET-MAD had chosen and relaxed. The Fermi level and the electrostatic potential are from r²SCAN+rVV10 single points in our DFT code. The work of separation is from r²SCAN+rVV10 single points on the whole and its two parts, in our DFT code. The free sheet's HSE06 band edges, from our DFT code, with corrections for spin–orbit coupling and the k-mesh from r²SCAN+rVV10 in VASP 6.6.1 (our patched build), are placed by the electrostatic potential at the sheet's innermost atoms. The values are the cells' weighted mean. The sheet can shift the work function even of this contact's underside, so that is taken from a single point on each bare slab, with the contact's atoms left in place, in r²SCAN+rVV10 in our DFT code. The change in the vacuum level is counted from that bare underside too, so it includes any change that the sheet makes by moving the contact's top atoms.", "check_against_measurements": {"summary": "Against published spectra of 18 monolayers on clean conductors (such as those of Bruix et al.), hole barriers were 0.20 eV off (root mean square, and 0.64 at worst), and the change from one channel to another 0.13 eV off, while three monolayer transistors' electron barriers (Xing et al. and Liu et al.) were 0.16 to 0.63 eV under the calculated ones. The change from one contact to another is much less sure: in those spectra it was 0.23 eV off, no better than predicting no change (0.20), and in devices, mostly of thicker flakes that were calculated as one sheet, it was 0.34 eV off against 0.42, a gain that rests on one laboratory's series, with only 5 of 14 large calculated changes measured at half their size or more. One more measured contact gave no result, as its relaxation didn't settle. A later comparison, with one spectrum each of MoSSe, WSSe, PtTe₂, phosphorene, arsenene and PbI₂ (such as that of Sakano et al.), was worse: their hole barriers were 0.38 eV off (0.73 for phosphorene), and a change of channel 0.41 eV, against 0.73 for predicting none. Beyond those, only the dichalcogenides of Mo and W, PtSe₂, InSe and GaSe were compared. The other properties, the metallic compounds and most of the other contacts weren't.", "properties": {"electron barrier": {"bar": "missed, with an error of 0.23 eV in a change of contact in spectra, against 0.20 for predicting no change, though it met the bar in devices and, over all the spectra, for a change of channel", "least_change_taken_as_resolved": "0.45 eV"}, "hole barrier": {"bar": "missed, with an error of 0.23 eV in a change of contact in spectra, against 0.20 for predicting no change, though it met the bar in devices and, over all the spectra, for a change of channel", "least_change_taken_as_resolved": "0.45 eV"}}, "failed": {"a barrier's change between two contacts, against spectra": "an error in a change of 0.23 eV, against a bar of 0.40 and 0.20 for predicting no change, though it beat that against devices"}}, "limits": "This is an ideal, clean and static contact to an undoped sheet, unlike a metal that is evaporated straight onto one. The free sheet's edges are moved rigidly, which leaves out the contact's screening of the gap and the mixing of their states. Barriers read from transistors can be far lower. Only pure Fe, Co and Ni have spin, and no charge density wave is looked for, though a contact's free top layer can relax into one. A thin slab's work function and the change in its vacuum level swing with its thickness, and the sheet can settle differently on each slab. Here the two slabs' changes are 0.06 eV apart (1.3% of the work function).", "caution": "Some of these results are doubtful; see the notes after them.", "definitions": "The electron barrier is the sheet's conduction edge less the Fermi level, and the hole barrier the Fermi level less its valence edge. The spacing is between the two facing planes of atoms. The work of separation parts the two without letting either relax.", "free_sheet": {"structure": "GaSe type", "lattice_A": [4.007, 4.007], "ionisation_energy_eV": 6.473, "electron_affinity_eV": 4.061}, "values": {"electron_barrier_eV": 0.477, "hole_barrier_eV": 1.935, "work_function_of_slab_underside_eV": 4.344, "vacuum_level_change_on_adding_sheet_eV": 0.293, "rigid_work_of_separation_J_per_m2": 1.107, "spacing_between_outer_planes_A": 2.608}, "cells": [{"contact_thickness": "4 planes", "contact_strains": [0.0095, 0.0022], "area_A2": 125.15, "weight": 0.5, "values": {"electron_barrier_eV": 0.476, "hole_barrier_eV": 1.936, "work_function_of_slab_underside_eV": 4.372, "vacuum_level_change_on_adding_sheet_eV": 0.264, "rigid_work_of_separation_J_per_m2": 1.066, "spacing_between_outer_planes_A": 2.611}, "largest_force_eV_per_A": 0.029, "structure_from_learned_potential": {"cell_A": [[12.021, 0.0, 0.0], [-6.011, 10.411, 0.0], [0.0, 0.0, 28.863]], "symbols": ["In", "In", "Se", "Se", "In", "In", "Se", "Se", "In", "In", "Se", "Se", "In", "In", "Se", "Se", "In", "In", "Se", "Se", "In", "In", "Se", "Se", "In", "In", "Se", "Se", "In", "In", "Se", "Se", "In", "In", "Se", "Se", "W", "W", "W", "W", "W", "W", "W", "Si", "Si", "Si", "Si", "Si", "Si", "Si", "Si", "Si", "Si", "Si", "Si", "Si", "Si", "W", "W", "W", "W", "W", "W", "W", "Si", "Si", "Si", "Si", "Si", "Si", "Si", "Si", "Si", "Si", "Si", "Si", "Si", "Si", "W", "W", "W", "W", "W", "W", "W", "Si", "Si", "Si", "Si", "Si", "Si", "Si", "Si", "Si", "Si", "Si", "Si", "Si", "Si", "W", "W", "W", "W", "W", "W", "W", "Si", "Si", "Si", "Si", "Si", "Si", "Si", "Si", "Si", "Si", "Si", "Si", "Si", "Si"], "positions_A": [[1.266, 3.633, 20.516], [1.481, 3.109, 17.749], [1.183, 5.912, 21.86], [1.025, 5.322, 16.324], [-0.797, 7.078, 20.566], [-0.594, 7.092, 17.763], [-0.847, 9.465, 21.718], [-0.896, 9.501, 16.715], [-2.946, 10.608, 20.58], [-3.096, 10.52, 17.783], [-2.74, 12.918, 21.836], [-2.289, 12.625, 16.281], [5.222, 3.64, 20.438], [5.551, 3.623, 17.608], [5.158, 5.988, 21.655], [5.16, 5.971, 16.343], [3.084, 7.11, 20.452], [2.912, 6.772, 17.622], [3.075, 9.374, 21.84], [2.546, 9.078, 16.303], [1.191, 10.7, 20.559], [1.121, 10.847, 17.757], [1.211, 13.01, 21.832], [1.749, 13.136, 16.316], [9.159, 3.813, 20.498], [9.492, 4.2, 17.713], [9.127, 6.1, 21.833], [9.213, 6.613, 16.315], [7.159, 7.23, 20.454], [7.026, 7.439, 17.612], [7.068, 9.47, 21.863], [6.684, 9.783, 16.317], [5.053, 10.534, 20.511], [4.529, 10.487, 17.73], [5.152, 12.928, 21.664], [5.163, 12.841, 16.694], [0.053, -0.037, 13.774], [4.248, 1.524, 13.77], [0.863, 4.518, 13.775], [-2.584, 7.381, 13.778], [8.528, 2.949, 13.778], [5.151, 5.948, 13.773], [1.776, 8.942, 13.78], [6.907, 7.884, 13.779], [-0.847, 9.386, 13.949], [1.674, 1.99, 13.794], [-1.722, 4.88, 13.822], [9.52, 0.513, 13.797], [5.967, 3.454, 13.753], [2.603, 6.464, 13.754], [7.702, 5.436, 13.782], [0.005, 7.014, 13.813], [-3.377, 9.908, 13.785], [-0.864, 2.509, 13.935], [4.346, 8.446, 13.779], [6.8, 0.971, 13.789], [3.394, 4.019, 13.808], [3.864, 9.667, 11.532], [2.147, 0.744, 11.532], [-1.288, 3.718, 11.532], [7.299, 6.693, 11.532], [6.44, 2.231, 11.532], [3.005, 5.205, 11.532], [-0.429, 8.18, 11.532], [4.726, 7.178, 11.567], [-3.002, 8.665, 11.567], [-0.426, 1.229, 11.567], [8.161, 4.203, 11.567], [1.292, 10.152, 11.567], [3.868, 2.716, 11.567], [0.433, 5.69, 11.567], [5.578, 4.72, 11.567], [-2.15, 6.208, 11.567], [6.436, 9.182, 11.567], [9.012, 1.746, 11.567], [2.143, 7.695, 11.567], [4.719, 0.258, 11.567], [1.284, 3.233, 11.567], [1.717, 8.924, 9.337], [0.0, 0.0, 9.337], [8.587, 2.974, 9.337], [5.152, 5.949, 9.337], [4.293, 1.487, 9.337], [0.859, 4.462, 9.337], [-2.576, 7.436, 9.337], [2.58, 6.434, 9.274], [6.873, 7.921, 9.274], [9.449, 0.485, 9.274], [6.014, 3.46, 9.274], [-0.855, 9.409, 9.274], [1.721, 1.972, 9.274], [-1.714, 4.947, 9.274], [3.431, 3.977, 9.274], [7.724, 5.464, 9.274], [4.29, 8.438, 9.274], [6.866, 1.002, 9.274], [-0.004, 6.951, 9.274], [-3.438, 9.926, 9.274], [-0.862, 2.489, 9.274], [-0.429, 8.18, 7.143], [3.864, 9.667, 7.143], [6.44, 2.231, 7.143], [3.005, 5.205, 7.143], [2.147, 0.744, 7.143], [-1.288, 3.718, 7.143], [7.299, 6.693, 7.143], [0.433, 5.69, 7.0], [4.726, 7.178, 7.0], [1.292, 10.152, 7.0], [3.868, 2.716, 7.0], [-3.002, 8.665, 7.0], [-0.426, 1.229, 7.0], [8.161, 4.203, 7.0], [1.284, 3.233, 7.0], [5.578, 4.72, 7.0], [2.143, 7.695, 7.0], [4.719, 0.258, 7.0], [-2.15, 6.208, 7.0], [6.436, 9.182, 7.0], [9.012, 1.746, 7.0]]}, "structure_after_dft": {"cell_A": [[12.021, 0.0, 0.0], [-6.011, 10.411, 0.0], [0.0, 0.0, 28.863]], "symbols": ["In", "In", "Se", "Se", "In", "In", "Se", "Se", "In", "In", "Se", "Se", "In", "In", "Se", "Se", "In", "In", "Se", "Se", "In", "In", "Se", "Se", "In", "In", "Se", "Se", "In", "In", "Se", "Se", "In", "In", "Se", "Se", "W", "W", "W", "W", "W", "W", "W", "Si", "Si", "Si", "Si", "Si", "Si", "Si", "Si", "Si", "Si", "Si", "Si", "Si", "Si", "W", "W", "W", "W", "W", "W", "W", "Si", "Si", "Si", "Si", "Si", "Si", "Si", "Si", "Si", "Si", "Si", "Si", "Si", "Si", "W", "W", "W", "W", "W", "W", "W", "Si", "Si", "Si", "Si", "Si", "Si", "Si", "Si", "Si", "Si", "Si", "Si", "Si", "Si", "W", "W", "W", "W", "W", "W", "W", "Si", "Si", "Si", "Si", "Si", "Si", "Si", "Si", "Si", "Si", "Si", "Si", "Si", "Si"], "positions_A": [[1.032, 3.996, 20.63], [1.207, 3.065, 18.012], [1.13, 6.235, 22.051], [1.006, 5.32, 16.425], [-0.762, 7.311, 20.562], [-0.641, 7.146, 17.733], [-0.846, 9.626, 21.834], [-1.101, 9.56, 16.652], [-2.9, 10.703, 20.577], [-3.329, 10.977, 17.847], [-2.863, 13.094, 21.723], [-2.323, 12.785, 16.143], [5.141, 3.774, 20.418], [5.391, 3.676, 17.611], [5.138, 6.12, 21.628], [5.138, 6.054, 16.403], [3.021, 7.22, 20.492], [2.873, 6.798, 17.673], [3.077, 9.552, 21.745], [2.535, 9.119, 16.351], [1.117, 10.81, 20.532], [0.966, 10.789, 17.729], [1.157, 13.144, 21.743], [1.536, 13.091, 16.327], [9.193, 3.926, 20.54], [9.287, 4.082, 17.738], [9.122, 6.266, 21.732], [9.179, 6.477, 16.387], [7.112, 7.394, 20.436], [7.046, 7.47, 17.625], [7.036, 9.628, 21.815], [6.729, 9.798, 16.356], [5.059, 10.786, 20.494], [4.55, 10.528, 17.71], [5.059, 13.055, 21.851], [5.016, 12.896, 16.6], [0.049, -0.033, 13.74], [4.258, 1.531, 13.721], [0.855, 4.519, 13.74], [-2.585, 7.383, 13.743], [8.526, 2.949, 13.727], [5.149, 5.954, 13.754], [1.768, 8.944, 13.756], [6.91, 7.892, 13.774], [-0.844, 9.361, 14.158], [1.671, 1.995, 13.772], [-1.733, 4.879, 13.796], [9.529, 0.516, 13.781], [5.971, 3.458, 13.729], [2.59, 6.447, 13.756], [7.709, 5.446, 13.758], [0.003, 7.022, 13.81], [-3.36, 9.913, 13.773], [-0.878, 2.537, 14.039], [4.335, 8.469, 13.756], [6.782, 0.959, 13.765], [3.377, 4.021, 13.82], [3.864, 9.667, 11.521], [2.147, 0.744, 11.521], [-1.288, 3.718, 11.521], [7.299, 6.693, 11.521], [6.44, 2.231, 11.521], [3.005, 5.205, 11.521], [-0.429, 8.18, 11.521], [4.726, 7.178, 11.55], [-3.002, 8.665, 11.55], [-0.426, 1.229, 11.55], [8.161, 4.203, 11.55], [1.292, 10.152, 11.55], [3.868, 2.716, 11.55], [0.433, 5.69, 11.55], [5.578, 4.72, 11.55], [-2.15, 6.208, 11.55], [6.436, 9.182, 11.55], [9.012, 1.746, 11.55], [2.143, 7.695, 11.55], [4.719, 0.258, 11.55], [1.284, 3.233, 11.55], [1.717, 8.924, 9.29], [0.0, 0.0, 9.29], [8.587, 2.974, 9.29], [5.152, 5.949, 9.29], [4.293, 1.487, 9.29], [0.859, 4.462, 9.29], [-2.576, 7.436, 9.29], [2.58, 6.434, 9.261], [6.873, 7.921, 9.261], [9.449, 0.485, 9.261], [6.014, 3.46, 9.261], [-0.855, 9.409, 9.261], [1.721, 1.972, 9.261], [-1.714, 4.947, 9.261], [3.431, 3.977, 9.261], [7.724, 5.464, 9.261], [4.29, 8.438, 9.261], [6.866, 1.002, 9.261], [-0.004, 6.951, 9.261], [-3.438, 9.926, 9.261], [-0.862, 2.489, 9.261], [-0.429, 8.18, 7.134], [3.864, 9.667, 7.134], [6.44, 2.231, 7.134], [3.005, 5.205, 7.134], [2.147, 0.744, 7.134], [-1.288, 3.718, 7.134], [7.299, 6.693, 7.134], [0.433, 5.69, 6.987], [4.726, 7.178, 6.987], [1.292, 10.152, 6.987], [3.868, 2.716, 6.987], [-3.002, 8.665, 6.987], [-0.426, 1.229, 6.987], [8.161, 4.203, 6.987], [1.284, 3.233, 6.987], [5.578, 4.72, 6.987], [2.143, 7.695, 6.987], [4.719, 0.258, 6.987], [-2.15, 6.208, 6.987], [6.436, 9.182, 6.987], [9.012, 1.746, 6.987]]}}, {"contact_thickness": "5 planes", "contact_strains": [0.0095, 0.0022], "area_A2": 125.15, "weight": 0.5, "values": {"electron_barrier_eV": 0.477, "hole_barrier_eV": 1.935, "work_function_of_slab_underside_eV": 4.316, "vacuum_level_change_on_adding_sheet_eV": 0.322, "rigid_work_of_separation_J_per_m2": 1.148, "spacing_between_outer_planes_A": 2.605}, "largest_force_eV_per_A": 0.04, "structure_from_learned_potential": {"cell_A": [[12.021, 0.0, 0.0], [-6.011, 10.411, 0.0], [0.0, 0.0, 31.139]], "symbols": ["In", "In", "Se", "Se", "In", "In", "Se", "Se", "In", "In", "Se", "Se", "In", "In", "Se", "Se", "In", "In", "Se", "Se", "In", "In", "Se", "Se", "In", "In", "Se", "Se", "In", "In", "Se", "Se", "In", "In", "Se", "Se", "W", "W", "W", "W", "W", "W", "W", "Si", "Si", "Si", "Si", "Si", "Si", "Si", "Si", "Si", "Si", "Si", "Si", "Si", "Si", "W", "W", "W", "W", "W", "W", "W", "Si", "Si", "Si", "Si", "Si", "Si", "Si", "Si", "Si", "Si", "Si", "Si", "Si", "Si", "W", "W", "W", "W", "W", "W", "W", "Si", "Si", "Si", "Si", "Si", "Si", "Si", "Si", "Si", "Si", "Si", "Si", "Si", "Si", "W", "W", "W", "W", "W", "W", "W", "Si", "Si", "Si", "Si", "Si", "Si", "Si", "Si", "Si", "Si", "Si", "Si", "Si", "Si", "W", "W", "W", "W", "W", "W", "W", "Si", "Si", "Si", "Si", "Si", "Si", "Si", "Si", "Si", "Si", "Si", "Si", "Si", "Si"], "positions_A": [[0.569, 0.827, 22.764], [0.914, 1.221, 19.983], [0.54, 3.115, 24.099], [0.62, 3.629, 18.575], [-1.426, 4.245, 22.718], [-1.562, 4.462, 19.878], [-1.523, 6.488, 24.125], [-1.9, 6.803, 18.579], [-3.534, 7.553, 22.769], [-4.057, 7.506, 19.989], [-3.444, 9.939, 23.936], [-3.416, 9.862, 18.964], [4.69, 0.658, 22.798], [4.92, 0.136, 20.031], [4.615, 2.94, 24.139], [4.456, 2.344, 18.592], [2.637, 4.1, 22.839], [2.827, 4.112, 20.034], [2.586, 6.489, 23.983], [2.508, 6.522, 18.988], [0.486, 7.631, 22.849], [0.32, 7.583, 20.055], [0.686, 9.937, 24.113], [1.16, 9.661, 18.533], [8.644, 0.656, 22.707], [8.99, 0.655, 19.876], [8.59, 3.007, 23.919], [8.586, 3.003, 18.606], [6.515, 4.125, 22.716], [6.336, 3.806, 19.885], [6.505, 6.394, 24.094], [5.965, 6.12, 18.575], [4.621, 7.717, 22.811], [4.521, 7.884, 20.012], [4.639, 10.023, 24.091], [5.19, 10.167, 18.58], [-0.056, -0.024, 16.035], [4.298, 1.542, 16.034], [0.851, 4.408, 16.035], [-2.524, 7.399, 16.031], [8.586, 2.974, 16.031], [5.209, 5.967, 16.04], [1.674, 8.961, 16.026], [6.945, 7.948, 16.07], [-0.901, 9.424, 16.067], [1.715, 1.906, 16.09], [-1.679, 4.908, 16.049], [9.404, 0.478, 16.024], [6.037, 3.488, 16.026], [2.586, 6.411, 16.229], [7.778, 5.474, 16.052], [0.058, 6.936, 16.057], [-3.441, 9.947, 16.213], [-0.885, 2.462, 16.053], [4.226, 8.41, 16.059], [6.828, 1.046, 16.079], [3.439, 4.044, 16.085], [3.864, 9.667, 13.792], [2.147, 0.744, 13.792], [-1.288, 3.718, 13.792], [7.299, 6.693, 13.792], [6.44, 2.231, 13.792], [3.005, 5.205, 13.792], [-0.429, 8.18, 13.792], [4.726, 7.178, 13.835], [-3.002, 8.665, 13.835], [-0.426, 1.229, 13.835], [8.161, 4.203, 13.835], [1.292, 10.152, 13.835], [3.868, 2.716, 13.835], [0.433, 5.69, 13.835], [5.578, 4.72, 13.835], [-2.15, 6.208, 13.835], [6.436, 9.182, 13.835], [9.012, 1.746, 13.835], [2.143, 7.695, 13.835], [4.719, 0.258, 13.835], [1.284, 3.233, 13.835], [1.717, 8.924, 11.57], [0.0, 0.0, 11.57], [8.587, 2.974, 11.57], [5.152, 5.949, 11.57], [4.293, 1.487, 11.57], [0.859, 4.462, 11.57], [-2.576, 7.436, 11.57], [2.58, 6.434, 11.554], [6.873, 7.921, 11.554], [9.449, 0.485, 11.554], [6.014, 3.46, 11.554], [-0.855, 9.409, 11.554], [1.721, 1.972, 11.554], [-1.714, 4.947, 11.554], [3.431, 3.977, 11.554], [7.724, 5.464, 11.554], [4.29, 8.438, 11.554], [6.866, 1.002, 11.554], [-0.004, 6.951, 11.554], [-3.438, 9.926, 11.554], [-0.862, 2.489, 11.554], [-0.429, 8.18, 9.346], [3.864, 9.667, 9.346], [6.44, 2.231, 9.346], [3.005, 5.205, 9.346], [2.147, 0.744, 9.346], [-1.288, 3.718, 9.346], [7.299, 6.693, 9.346], [0.433, 5.69, 9.283], [4.726, 7.178, 9.283], [1.292, 10.152, 9.283], [3.868, 2.716, 9.283], [-3.002, 8.665, 9.283], [-0.426, 1.229, 9.283], [8.161, 4.203, 9.283], [1.284, 3.233, 9.283], [5.578, 4.72, 9.283], [2.143, 7.695, 9.283], [4.719, 0.258, 9.283], [-2.15, 6.208, 9.283], [6.436, 9.182, 9.283], [9.012, 1.746, 9.283], [-2.576, 7.436, 7.154], [1.717, 8.924, 7.154], [4.293, 1.487, 7.154], [0.859, 4.462, 7.154], [0.0, 0.0, 7.154], [8.587, 2.974, 7.154], [5.152, 5.949, 7.154], [-1.714, 4.947, 7.0], [2.58, 6.434, 7.0], [-0.855, 9.409, 7.0], [1.721, 1.972, 7.0], [6.873, 7.921, 7.0], [9.449, 0.485, 7.0], [6.014, 3.46, 7.0], [-0.862, 2.489, 7.0], [3.431, 3.977, 7.0], [-0.004, 6.951, 7.0], [-3.438, 9.926, 7.0], [7.724, 5.464, 7.0], [4.29, 8.438, 7.0], [6.866, 1.002, 7.0]]}, "structure_after_dft": {"cell_A": [[12.021, 0.0, 0.0], [-6.011, 10.411, 0.0], [0.0, 0.0, 31.139]], "symbols": ["In", "In", "Se", "Se", "In", "In", "Se", "Se", "In", "In", "Se", "Se", "In", "In", "Se", "Se", "In", "In", "Se", "Se", "In", "In", "Se", "Se", "In", "In", "Se", "Se", "In", "In", "Se", "Se", "In", "In", "Se", "Se", "W", "W", "W", "W", "W", "W", "W", "Si", "Si", "Si", "Si", "Si", "Si", "Si", "Si", "Si", "Si", "Si", "Si", "Si", "Si", "W", "W", "W", "W", "W", "W", "W", "Si", "Si", "Si", "Si", "Si", "Si", "Si", "Si", "Si", "Si", "Si", "Si", "Si", "Si", "W", "W", "W", "W", "W", "W", "W", "Si", "Si", "Si", "Si", "Si", "Si", "Si", "Si", "Si", "Si", "Si", "Si", "Si", "Si", "W", "W", "W", "W", "W", "W", "W", "Si", "Si", "Si", "Si", "Si", "Si", "Si", "Si", "Si", "Si", "Si", "Si", "Si", "Si", "W", "W", "W", "W", "W", "W", "W", "Si", "Si", "Si", "Si", "Si", "Si", "Si", "Si", "Si", "Si", "Si", "Si", "Si", "Si"], "positions_A": [[0.628, 0.948, 22.794], [0.728, 1.122, 19.993], [0.554, 3.284, 23.992], [0.605, 3.529, 18.65], [-1.458, 4.412, 22.703], [-1.54, 4.493, 19.891], [-1.528, 6.643, 24.082], [-1.873, 6.819, 18.626], [-3.498, 7.804, 22.752], [-4.06, 7.553, 19.977], [-3.508, 10.076, 24.108], [-3.558, 9.913, 18.872], [4.492, 1.023, 22.901], [4.648, 0.068, 20.293], [4.58, 3.26, 24.318], [4.449, 2.302, 18.673], [2.69, 4.327, 22.815], [2.832, 4.181, 19.979], [2.611, 6.639, 24.096], [2.337, 6.598, 18.916], [0.557, 7.709, 22.835], [0.103, 7.982, 20.111], [0.594, 10.103, 23.982], [1.115, 9.808, 18.418], [8.597, 0.788, 22.684], [8.837, 0.693, 19.877], [8.59, 3.134, 23.891], [8.579, 3.07, 18.67], [6.474, 4.234, 22.755], [6.301, 3.798, 19.935], [6.537, 6.567, 24.002], [5.955, 6.121, 18.613], [4.573, 7.823, 22.798], [4.414, 7.81, 19.997], [4.618, 10.161, 24.0], [4.988, 10.118, 18.605], [-0.062, -0.028, 16.006], [4.292, 1.545, 16.017], [0.847, 4.406, 16.021], [-2.528, 7.401, 16.014], [8.582, 2.979, 16.029], [5.205, 5.969, 16.032], [1.682, 8.969, 15.992], [6.952, 7.952, 16.053], [-0.902, 9.428, 16.042], [1.703, 1.901, 16.069], [-1.678, 4.919, 16.043], [9.407, 0.476, 16.004], [6.022, 3.472, 16.027], [2.588, 6.396, 16.419], [7.766, 5.494, 16.03], [0.068, 6.944, 16.044], [-3.45, 9.97, 16.309], [-0.875, 2.471, 16.03], [4.205, 8.401, 16.037], [6.816, 1.042, 16.09], [3.435, 4.049, 16.081], [3.864, 9.667, 13.788], [2.147, 0.744, 13.788], [-1.288, 3.718, 13.788], [7.299, 6.693, 13.788], [6.44, 2.231, 13.788], [3.005, 5.205, 13.788], [-0.429, 8.18, 13.788], [4.726, 7.178, 13.828], [-3.002, 8.665, 13.828], [-0.426, 1.229, 13.828], [8.161, 4.203, 13.828], [1.292, 10.152, 13.828], [3.868, 2.716, 13.828], [0.433, 5.69, 13.828], [5.578, 4.72, 13.828], [-2.15, 6.208, 13.828], [6.436, 9.182, 13.828], [9.012, 1.746, 13.828], [2.143, 7.695, 13.828], [4.719, 0.258, 13.828], [1.284, 3.233, 13.828], [1.717, 8.924, 11.548], [0.0, 0.0, 11.548], [8.587, 2.974, 11.548], [5.152, 5.949, 11.548], [4.293, 1.487, 11.548], [0.859, 4.462, 11.548], [-2.576, 7.436, 11.548], [2.58, 6.434, 11.547], [6.873, 7.921, 11.547], [9.449, 0.485, 11.547], [6.014, 3.46, 11.547], [-0.855, 9.409, 11.547], [1.721, 1.972, 11.547], [-1.714, 4.947, 11.547], [3.431, 3.977, 11.547], [7.724, 5.464, 11.547], [4.29, 8.438, 11.547], [6.866, 1.002, 11.547], [-0.004, 6.951, 11.547], [-3.438, 9.926, 11.547], [-0.862, 2.489, 11.547], [-0.429, 8.18, 9.306], [3.864, 9.667, 9.306], [6.44, 2.231, 9.306], [3.005, 5.205, 9.306], [2.147, 0.744, 9.306], [-1.288, 3.718, 9.306], [7.299, 6.693, 9.306], [0.433, 5.69, 9.273], [4.726, 7.178, 9.273], [1.292, 10.152, 9.273], [3.868, 2.716, 9.273], [-3.002, 8.665, 9.273], [-0.426, 1.229, 9.273], [8.161, 4.203, 9.273], [1.284, 3.233, 9.273], [5.578, 4.72, 9.273], [2.143, 7.695, 9.273], [4.719, 0.258, 9.273], [-2.15, 6.208, 9.273], [6.436, 9.182, 9.273], [9.012, 1.746, 9.273], [-2.576, 7.436, 7.146], [1.717, 8.924, 7.146], [4.293, 1.487, 7.146], [0.859, 4.462, 7.146], [0.0, 0.0, 7.146], [8.587, 2.974, 7.146], [5.152, 5.949, 7.146], [-1.714, 4.947, 7.0], [2.58, 6.434, 7.0], [-0.855, 9.409, 7.0], [1.721, 1.972, 7.0], [6.873, 7.921, 7.0], [9.449, 0.485, 7.0], [6.014, 3.46, 7.0], [-0.862, 2.489, 7.0], [3.431, 3.977, 7.0], [-0.004, 6.951, 7.0], [-3.438, 9.926, 7.0], [7.724, 5.464, 7.0], [4.29, 8.438, 7.0], [6.866, 1.002, 7.0]]}}], "notes_on_the_results": {"notes": ["in the first cell, the atoms of the sheet's lowest plane lie from 2.35 to 2.86 Å over the contact's top plane, and the barriers are means over places that differ by up to 0.45 eV", "a bond in the sheet has changed by over 10%, so the barriers only say where the free sheet's edges would lie"]}, "run_times": ["starting structure from the learned potential PET-MAD, 2 runs (120 to 141 atoms): 62 to 134 s each on 16 vCPUs (AMD EPYC, Intel Xeon).", "r²SCAN+rVV10 relaxation in our DFT code, 2 runs (120 to 141 atoms): 586 to 2,803 s each on 60 vCPUs (AMD EPYC, Intel Xeon).", "r²SCAN+rVV10 single point in our DFT code, 2 runs (120 to 141 atoms): 348 to 545 s each on 60 vCPUs (AMD EPYC, Intel Xeon).", "r²SCAN+rVV10 single points on the whole and its two parts in our DFT code, 2 runs (120 to 141 atoms): 109 to 198 s each on 60 vCPUs (AMD EPYC).", "single point in r²SCAN+rVV10, in our DFT code, 2 runs (84 to 105 atoms): 92 to 134 s each on 16 vCPUs (AMD EPYC, Intel Xeon)."]}